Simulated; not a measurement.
{"formula": "C13H14Cl2CoN2", "space_group": "Imm2", "property": "phonon spectrum", "method": {"name": "harmonic phonons by finite displacements in r²SCAN+rVV10", "program": "The DFT code for the forces and phonopy 4.13 for the interpolation, with our own scripts for the force constants and sums", "known_error": "In our tests of r²SCAN on magnetic insulators, mostly with a U, the highest optical frequency at Γ, without any longitudinal shift, was typically 1% from the measured one and at worst 35% (17 crystals), and the entropy, which lacks the spins' part, up to 22% too low (4)."}, "notes": ["The force constants are from frozen waves at 6 distinct wavevectors, on a superlattice that is at least 8 Å across.", "Its magnetic state has less symmetry than its space group, as has any distortion that comes with it, which can split modes, and where it makes two kinds of one named point, the softer is listed.", "The LO–TO splitting is from Born charges and ε∞ found by perturbation theory with PBEsol+U, on the crystal as relaxed in PBEsol+U, with a U of 3.32 eV on Co, so the longitudinal modes and the highest frequency are less sure than the rest.", "The optical frequencies at Γ are without the shift of the longitudinal modes.", "The sums over the modes are given whether or not the crystal survives to each temperature, and leave out anharmonicity, thermal expansion and the spins' part.", "An instability between the calculated wavevectors could be missed, as could a weak one to a uniform strain.", "The Debye temperature is that of a Debye spectrum with the same mean frequency, and can lie far from the usual one, which rests on the sound waves.", "The dispersion's lines are in the reciprocal axes of the conventional cell, and run from Γ up to the wave that doubles the primitive cell. A point with * is interpolated, which is least sure for the lowest branches, and can make a real mode imaginary. At ζ = 0 the longitudinal modes have their shift for that direction. On a superlattice under 10 Å across, a low mode with * can be off by half or more, as one was in our test of HfVGe. The moments make some equivalent directions unlike. Each line is only one of those, and its indices don't say which. Only the lowest and the highest modes are listed, and … stands for the rest.", "Wavevectors q are in the reciprocal axes of the conventional cell. After ≡ comes the shortest equivalent one.", "The remaining notes are on the crystal's structure and ground state.", "Without a U, the gap in r²SCAN+rVV10 of a compound with moments on an open d shell can be several times too narrow.", "r²SCAN+rVV10 can choose the wrong magnetic order, or give one to a crystal that really has none."], "caution": "Some of these results are doubtful; see the notes after them.", "structure": {"cell": {"a": 11.464, "b": 12.582, "c": 4.319}, "sites": [["N", "4d", 0, 0.1389, 0], ["H", "4c", 0.4228, 0, 0.4584], ["H", "8e", 0.0713, 0.1376, 0.8584], ["H", "8e", 0.1869, 0.2387, 0.2233], ["H", "8e", 0.1863, 0.3932, 0.5804], ["Co", "2a", 0, 0, 0.244], ["C", "2b", 0, 0.5, 0.8103], ["C", "4d", 0, 0.2292, 0.2018], ["C", "4d", 0, 0.4022, 0.6086], ["C", "8e", 0.1051, 0.2721, 0.3036], ["C", "8e", 0.1045, 0.3582, 0.5048], ["Cl", "4c", 0.1657, 0, 0.5235]], "relaxed_in": "r²SCAN+rVV10", "starting_structure": "a measured one from the Crystallography Open Database"}, "values": {"has_imaginary_modes": false, "highest_frequency_cm-1": 3452, "optical_frequencies_at_gamma_cm-1": [53, 68, 81, 85, 90, 97, 104, 123, 123, 124, 126, 150, 188, 245, 287, 319, 319, 324, 347, 401, 410, 416, 432, 434, 442, 504, 520, 530, 581, 628, 654, 657, 670, 725, 736, 772, 788, 827, 829, 834, 841, 853, 873, 942, 959, 964, 966, 991, 1037, 1040, 1047, 1074, 1086, 1118, 1141, 1157, 1177, 1197, 1205, 1216, 1224, 1242, 1250, 1310, 1346, 1358, 1382, 1382, 1464, 1466, 1471, 1531, 1543, 1623, 1624, 1629, 1635, 1640, 1642, 3046, 3102, 3147, 3148, 3149, 3150, 3166, 3167, 3167, 3168, 3382, 3384, 3446, 3450], "highest_longitudinal_frequency_at_gamma_cm-1": 3452, "frequencies_at_zone_boundary_cm-1": {"q = (1/2, 1/2, 0)": [32, 39, 49, 54, 67, 71, 83, 94, 98, 110, 116, 118, 121, 132, 140, 208, 242, 287, 304, 322, 330, 347, 399, 417, 417, 424, 435, 449, 506, 511, 536, 583, 631, 646, 661, 672, 725, 734, 775, 785, 828, 830, 832, 836, 856, 878, 942, 952, 961, 980, 984, 1039, 1039, 1058, 1073, 1094, 1105, 1149, 1150, 1178, 1200, 1204, 1216, 1223, 1246, 1246, 1310, 1349, 1356, 1382, 1383, 1460, 1469, 1471, 1535, 1541, 1622, 1624, 1633, 1634, 1637, 1642, 3046, 3102, 3147, 3148, 3149, 3150, 3166, 3166, 3167, 3168, 3382, 3384, 3447, 3450], "q = (0, 0, 1) ≡ (0, 1, 0)": [38, 43, 44, 58, 71, 80, 84, 90, 100, 104, 115, 125, 126, 127, 155, 185, 237, 290, 315, 320, 327, 348, 397, 415, 421, 425, 432, 443, 506, 518, 531, 589, 632, 644, 656, 677, 730, 730, 771, 783, 828, 829, 829, 839, 856, 883, 942, 944, 973, 975, 984, 1036, 1041, 1053, 1079, 1092, 1109, 1142, 1152, 1181, 1194, 1212, 1217, 1222, 1243, 1247, 1310, 1352, 1353, 1382, 1384, 1458, 1471, 1472, 1535, 1541, 1622, 1623, 1632, 1634, 1637, 1646, 3046, 3102, 3147, 3148, 3149, 3150, 3166, 3166, 3166, 3168, 3382, 3384, 3446, 3450], "q = (0, 1/2, 1/2)": [48, 63, 70, 72, 78, 88, 89, 93, 96, 99, 124, 132, 135, 137, 144, 203, 240, 285, 297, 320, 326, 347, 399, 413, 415, 426, 435, 450, 504, 509, 543, 589, 636, 643, 661, 665, 724, 732, 777, 784, 832, 835, 836, 839, 855, 877, 942, 951, 965, 971, 979, 1034, 1039, 1046, 1059, 1098, 1110, 1144, 1149, 1177, 1199, 1203, 1221, 1227, 1251, 1252, 1311, 1348, 1357, 1375, 1376, 1459, 1464, 1471, 1535, 1543, 1622, 1624, 1631, 1637, 1639, 1644, 3046, 3102, 3147, 3149, 3150, 3151, 3166, 3166, 3167, 3167, 3382, 3389, 3447, 3450], "q = (1/2, 0, 1/2)": [52, 64, 68, 71, 77, 78, 85, 89, 106, 110, 112, 134, 140, 142, 150, 188, 238, 291, 304, 319, 320, 348, 399, 414, 414, 426, 435, 448, 501, 517, 537, 591, 635, 647, 656, 667, 727, 731, 773, 786, 830, 834, 839, 840, 853, 878, 942, 950, 965, 971, 979, 1035, 1039, 1044, 1059, 1095, 1115, 1140, 1150, 1177, 1200, 1204, 1220, 1226, 1249, 1254, 1311, 1349, 1356, 1375, 1376, 1460, 1464, 1470, 1535, 1543, 1623, 1624, 1633, 1637, 1638, 1643, 3046, 3102, 3148, 3149, 3150, 3151, 3166, 3166, 3167, 3167, 3382, 3389, 3446, 3450]}, "dispersion_cm-1": {"(ζ, 0, 0)": {"ζ = 0": [0, 0, 0, 53, 68, 81, 85, 90, 97, 104, 123, 124, 126, 126, 150, 188, 245, "…", 3168, 3382, 3384, 3446, 3452], "ζ = 1/2*": [26, 28, 41, 58, 66, 79, 83, 94, 94, 105, 118, 125, 125, 128, 154, 186, "…", 3168, 3382, 3384, 3446, 3451], "ζ = 1": [38, 43, 44, 58, 71, 80, 84, 90, 100, 104, 115, 125, 126, 127, 155, "…", 3168, 3382, 3384, 3446, 3450]}, "(0, ζ, 0)": {"ζ = 0": [0, 0, 0, 53, 68, 81, 85, 90, 98, 104, 123, 124, 126, 126, 158, 188, 245, "…", 3168, 3383, 3384, 3446, 3450], "ζ = 1/2*": [25, 38, 50, 54, 67, 72, 85, 95, 98, 107, 116, 117, 123, 132, 143, "…", 3168, 3382, 3384, 3447, 3450], "ζ = 1": [38, 43, 44, 58, 71, 80, 84, 90, 100, 104, 115, 125, 126, 127, 155, "…", 3168, 3382, 3384, 3446, 3450]}, "(0, 0, ζ)": {"ζ = 0": [0, 0, 0, 53, 68, 81, 85, 90, 97, 104, 123, 123, 124, 136, 150, 191, 245, "…", 3168, 3382, 3392, 3446, 3450], "ζ = 1/2*": [48, 64, 67, 72, 78, 80, 81, 93, 105, 110, 111, 134, 141, 141, 150, "…", 3167, 3382, 3389, 3446, 3450], "ζ = 1": [38, 43, 44, 58, 71, 80, 84, 90, 100, 104, 115, 125, 126, 127, 155, "…", 3168, 3382, 3384, 3446, 3450]}}, "density_of_states": {"bin_width_cm-1": 200, "percent_of_modes": [16, 8, 10, 8, 11, 10, 11, 5, 6, 0, 0, 0, 0, 0, 0, 10, 2, 2]}, "mean_frequency_cm-1": 1145, "mean_frequency_by_element_cm-1": {"N": 687, "H": 1688, "Co": 181, "C": 858, "Cl": 149}, "debye_temperature_of_the_mean_frequency_K": 2197, "widest_gap_cm-1": 1400, "branch_groups": [{"branches": 15, "range_cm-1": [0, 158], "kinetic_energy_percent": {"C": 43, "Cl": 31, "Co": 12}}, {"branches": 1, "range_cm-1": [185, 208], "kinetic_energy_percent": {"C": 72, "Co": 14}}, {"branches": 1, "range_cm-1": [236, 245], "kinetic_energy_percent": {"C": 64, "H": 19, "N": 17}}, {"branches": 4, "range_cm-1": [285, 330], "kinetic_energy_percent": {"C": 36, "Cl": 34, "Co": 19}}, {"branches": 1, "range_cm-1": [346, 350], "kinetic_energy_percent": {"H": 43, "C": 34, "N": 20}}, {"branches": 1, "range_cm-1": [397, 401], "kinetic_energy_percent": {"C": 46, "H": 37, "N": 17}}, {"branches": 5, "range_cm-1": [410, 450], "kinetic_energy_percent": {"C": 53, "H": 26, "N": 18}}, {"branches": 2, "range_cm-1": [501, 520], "kinetic_energy_percent": {"C": 55, "N": 28, "H": 14}}, {"branches": 1, "range_cm-1": [530, 543], "kinetic_energy_percent": {"C": 49, "H": 34, "N": 16}}, {"branches": 1, "range_cm-1": [581, 592], "kinetic_energy_percent": {"C": 57, "H": 32, "N": 11}}, {"branches": 1, "range_cm-1": [628, 636], "kinetic_energy_percent": {"H": 63, "C": 25, "N": 12}}, {"branches": 3, "range_cm-1": [643, 677], "kinetic_energy_percent": {"C": 54, "H": 34, "N": 11}}, {"branches": 2, "range_cm-1": [724, 736], "kinetic_energy_percent": {"C": 74, "H": 19}}, {"branches": 2, "range_cm-1": [771, 791], "kinetic_energy_percent": {"C": 61, "H": 24, "N": 15}}, {"branches": 4, "range_cm-1": [827, 842], "kinetic_energy_percent": {"H": 58, "C": 38}}, {"branches": 1, "range_cm-1": [853, 856], "kinetic_energy_percent": {"C": 80, "H": 13}}, {"branches": 1, "range_cm-1": [873, 883], "kinetic_energy_percent": {"C": 61, "H": 38}}, {"branches": 5, "range_cm-1": [941, 991], "kinetic_energy_percent": {"H": 69, "C": 31}}, {"branches": 4, "range_cm-1": [1033, 1079], "kinetic_energy_percent": {"H": 52, "C": 38}}, {"branches": 1, "range_cm-1": [1086, 1098], "kinetic_energy_percent": {"H": 67, "C": 31}}, {"branches": 1, "range_cm-1": [1105, 1119], "kinetic_energy_percent": {"H": 73, "C": 23}}, {"branches": 2, "range_cm-1": [1140, 1157], "kinetic_energy_percent": {"H": 85, "C": 12}}, {"branches": 1, "range_cm-1": [1177, 1181], "kinetic_energy_percent": {"H": 89, "C": 11}}, {"branches": 4, "range_cm-1": [1194, 1227], "kinetic_energy_percent": {"H": 56, "C": 44}}, {"branches": 2, "range_cm-1": [1242, 1255], "kinetic_energy_percent": {"C": 63, "H": 26, "N": 11}}, {"branches": 1, "range_cm-1": [1310, 1311], "kinetic_energy_percent": {"H": 64, "C": 36}}, {"branches": 2, "range_cm-1": [1346, 1358], "kinetic_energy_percent": {"H": 72, "C": 27}}, {"branches": 2, "range_cm-1": [1375, 1384], "kinetic_energy_percent": {"C": 85, "H": 15}}, {"branches": 3, "range_cm-1": [1458, 1472], "kinetic_energy_percent": {"H": 51, "C": 48}}, {"branches": 2, "range_cm-1": [1531, 1544], "kinetic_energy_percent": {"C": 63, "H": 36}}, {"branches": 6, "range_cm-1": [1622, 1646], "kinetic_energy_percent": {"C": 60, "H": 37}}, {"branches": 1, "range_cm-1": [3046, 3046], "kinetic_energy_percent": {"H": 95}}, {"branches": 1, "range_cm-1": [3102, 3102], "kinetic_energy_percent": {"H": 90}}, {"branches": 4, "range_cm-1": [3147, 3151], "kinetic_energy_percent": {"H": 92}}, {"branches": 4, "range_cm-1": [3166, 3168], "kinetic_energy_percent": {"H": 92}}, {"branches": 2, "range_cm-1": [3382, 3392], "kinetic_energy_percent": {"H": 96}}, {"branches": 2, "range_cm-1": [3446, 3452], "kinetic_energy_percent": {"H": 91}}], "zero_point_energy_meV_per_atom": 213.0, "vibrational_free_energy_meV_per_atom": {"50 K": 213, "100 K": 211, "200 K": 206, "298 K": 197, "600 K": 150, "1000 K": 52}, "vibrational_entropy_J_per_K_mol_atoms": {"50 K": 1.4, "100 K": 3.6, "200 K": 7.2, "298 K": 10.4, "600 K": 19.0, "1000 K": 27.9}, "isochoric_heat_capacity_J_per_K_mol_atoms": {"50 K": 2.3, "100 K": 4.0, "200 K": 6.8, "298 K": 9.3, "600 K": 15.4, "1000 K": 19.3}, "isochoric_specific_heat_at_298_K_J_per_g_K": 0.912, "mean_on_site_force_constant_N_per_m": {"N": 783, "H": 238, "Co": 180, "C": 784, "Cl": 64}, "rms_displacement_along_one_axis_at_298_K_Å": {"N": 0.159, "H": 0.224, "Co": 0.15, "C": 0.15, "Cl": 0.169}, "rms_displacement_along_one_axis_at_0_K_Å": {"N": 0.069, "H": 0.14, "Co": 0.055, "C": 0.068, "Cl": 0.068}, "rms_displacement_by_axis_at_298_K_Å": {"N": {"a": 0.201, "b": 0.132, "c": 0.136}, "H": {"a": 0.214, "b": 0.211, "c": 0.245}, "Co": {"a": 0.166, "b": 0.13, "c": 0.152}, "C": {"a": 0.155, "b": 0.133, "c": 0.16}, "Cl": {"a": 0.155, "b": 0.178, "c": 0.172}}}, "ground_state": {"method": "r²SCAN+rVV10", "program": "dft", "energy_above_hull_meV_per_atom": 147, "magnetic_order": "antiferromagnetic"}, "notes_on_the_results": {"notes": ["The zone's boundary is listed only where a wave doubles the cell. The softest mode there has 31% of its kinetic energy on Cl, 28% on C, 25% on Co and 11% on N. H moves furthest.", "The displacements are rough, since they rest on long waves that slide layers, chains or molecules past one another.", "The forces are those of its calculated antiferromagnetic order at 0 K.", "The remaining notes are on the crystal's structure and ground state.", "Its volume ends 5% smaller than in the measured structure from which it began. The calculation leaves out thermal and zero-point expansion."]}, "run_times": {"this_property": ["r²SCAN+rVV10 single point, 448 runs (spin-polarised): from 35 s (64 atoms, 48 k-points) to 2.5 min (128 atoms, 24 k-points) on 16 vCPUs, summing to 10 h.", "PBEsol+U single point, 2 runs (64 atoms, 18 k-points, spin-polarised): 16 to 21 s each on 16 vCPUs (AMD EPYC).", "PBEsol+U search for the lowest filling of the orbitals (64 atoms, 9 k-points, spin-polarised, light settings): 23 s on 4 vCPUs (AMD EPYC).", "PBEsol+U relaxation, 2 runs (64 atoms, spin-polarised): 41 s (60 k-points, 2 steps) and 54 s (18 k-points, 12 steps) on 16 vCPUs (AMD EPYC).", "PBEsol+U single point with band energies, 2 runs (64 atoms, 60 k-points, spin-polarised): 47 s (bands at 30 k-points) and 1.7 min (bands at 59 k-points) on 16 vCPUs (AMD EPYC).", "PBEsol+U DFPT permittivity and Born charges with their ground state (64 atoms, 3×3×3 k-mesh, further k-points of its own for the field's response, spin-polarised): 2.0 min on 16 vCPUs (AMD EPYC).", "phonopy, phonon spectrum and thermal properties from given force constants (32 atoms): 31 s on 4 vCPUs (Intel Xeon).", "phonopy, phonon density of states from given force constants (32 atoms): 10 s on 4 vCPUs (Intel Xeon).", "phonopy, phonon dispersion from given force constants (32 atoms): 2 s on 4 vCPUs (Intel Xeon).", "Together these used 169 vCPU-hours."]}}